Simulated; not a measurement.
{"series": "the reactions of one O vacancy (at O260, a vacancy of O) in a stack of nitrided SiO₂ on the polar faces of 4H-SiC, by the reagent", "what_changes": "the reagent", "about": "These values are gathered from the members' own records, and the series may have further members that aren't given here. A pair of members is compared in the methods that have both. The methods disagree on it if two put it in opposite orders, each by more than any stated margin, and it's otherwise too close to tell if one is within that margin. Signs are counted likewise. A percentage is null where the mean size is within the margin. Agreement between methods doesn't show that they're right.", "quantities": [{"quantity": "the barrier from the start, in eV", "methods_and_checks": [{"for": ["H that leaves"], "about": "Plane-wave PAW DFT, with waves that fade out about a cutoff of 510 eV and end at 561, the one k-point (¼, ¼, ¼) and 0.01 eV of Gaussian smearing. A learned potential proposed each route, and r²SCAN and HSE06 each relaxed its ends and its elastic band, unless a member's note says otherwise. The other hybrids are single points on HSE06's path, and the other functionals on r²SCAN's. Each member has its own lowest route, so the partner atoms can differ, as well as what the series changes. A route has a start and an end. Each is this route's own local minimum, with the reactants or the products side by side, and their lowest form can lie well under it. Against 10 measured activation energies of H₂'s reaction with dangling bonds and of the H's loss, with zero-point terms, HSE06 was 0.35 eV off on average (16% of their size). That missed our marks, but beat predicting no change between like cases. The others' mean misses were: HISS 0.36 eV (17%), r²SCAN 0.39 eV (18%). At the Si and Ge of a channel, its barriers counted from H₂ in the gas were on average 0.33 eV too low (21%), and its energies to free an H atom 0.48 eV too high (18%). Some of the measured barriers count from H₂ dissolved in the oxide, which could move that first error by 0.1 eV (6%) either way. Those are all in Si, SiGe, SiC or SiO₂, and no other material's, passivant's or step's energy was checked."}, {"for": ["HF", "H₂O"], "about": "Plane-wave PAW DFT, with waves that fade out about a cutoff of 510 eV and end at 561, the one k-point (¼, ¼, ¼) and 0.01 eV of Gaussian smearing. A learned potential proposed each route, and r²SCAN and HSE06 each relaxed its ends and its elastic band, unless a member's note says otherwise. The other hybrids are single points on HSE06's path, and the other functionals on r²SCAN's. Each member has its own lowest route, so the partner atoms can differ, as well as what the series changes. A route has a start and an end. Each is this route's own local minimum, with the reactants or the products side by side, and their lowest form can lie well under it. A site alone was relaxed once from the clean stack's structure, with no search for lower forms. Against 10 measured activation energies of H₂'s reaction with dangling bonds and of the H's loss, with zero-point terms, HSE06 was 0.35 eV off on average (16% of their size). That missed our marks, but beat predicting no change between like cases. The others' mean misses were: HISS 0.36 eV (17%), r²SCAN 0.39 eV (18%). At the Si and Ge of a channel, its barriers counted from H₂ in the gas were on average 0.33 eV too low (21%), and its energies to free an H atom 0.48 eV too high (18%). Some of the measured barriers count from H₂ dissolved in the oxide, which could move that first error by 0.1 eV (6%) either way. Those are all in Si, SiGe, SiC or SiO₂, and no other material's, passivant's or step's energy was checked."}], "members": [{"member": "H that leaves", "note": "The step is Si–H–Si → Si–Si + H on a nearby anion, in a cell of charge +1.", "HSE06": 2.54, "HISS": 2.78, "r²SCAN": 2.56}, {"member": "HF", "note": "The step is Si–Si + HF → Si–F + H–Si. In HSE06 the program warned that an end may lie above its minimum, which would make the barrier from it too low. In HSE06 and r²SCAN an atom over 5 Å away moves by over 0.4 Å between the ends, so the energies may include a change in the stack itself. In HSE06 the path passes a well of at least 1.41 eV, so it is more than one step, and only one of its tops was climbed. In r²SCAN the path from the start has to climb at least 1.82 eV out of a well past the top, which is more than its barrier. So no rate is given that way. In r²SCAN the path passes a well of at least 1.82 eV, so it is more than one step, and only one of its tops was climbed.", "HSE06": 1.55, "HISS": 1.65, "r²SCAN": 1.44, "r²SCAN+rVV10": 1.44, "RPBE": 1.57}, {"member": "H₂O", "note": "The step is Si–Si + H₂O → Si–OH + H–Si. In HSE06 and r²SCAN an atom over 5 Å away moves by over 0.4 Å between the ends, so the energies may include a change in the stack itself.", "HSE06": 1.07, "HISS": 1.17, "r²SCAN": 1.1, "r²SCAN+rVV10": 1.1, "RPBE": 0.98}], "agreement": {"margin": 0.05, "all methods": {"on_each_member's_sign": {"agree": 3, "disagree": 0}, "on_each_pair's_order": {"agree": 3, "disagree": 0}}, "HISS against HSE06": {"on_each_member's_sign": {"agree": 3, "disagree": 0}, "on_each_pair's_order": {"agree": 3, "disagree": 0}, "mean_difference": 0.147, "mean_absolute_difference_as_percent_of_the_mean_size": 8.5, "mean_absolute_difference_in_changes_between_members_as_percent_of_their_mean_size": 9.5}, "r²SCAN against HSE06": {"on_each_member's_sign": {"agree": 3, "disagree": 0}, "on_each_pair's_order": {"agree": 3, "disagree": 0}, "mean_difference": -0.02, "mean_absolute_difference_as_percent_of_the_mean_size": 3.1, "mean_absolute_difference_in_changes_between_members_as_percent_of_their_mean_size": 9.5}, "r²SCAN+rVV10 against HSE06": {"on_each_member's_sign": {"agree": 2, "disagree": 0}, "on_each_pair's_order": {"agree": 1, "disagree": 0}, "mean_difference": -0.04, "mean_absolute_difference_as_percent_of_the_mean_size": 5.3, "mean_absolute_difference_in_changes_between_members_as_percent_of_their_mean_size": 29.2}, "RPBE against HSE06": {"on_each_member's_sign": {"agree": 2, "disagree": 0}, "on_each_pair's_order": {"agree": 1, "disagree": 0}, "mean_difference": -0.035, "mean_absolute_difference_as_percent_of_the_mean_size": 4.2, "mean_absolute_difference_in_changes_between_members_as_percent_of_their_mean_size": 22.9}}}, {"quantity": "the reverse barrier, in eV", "methods_and_checks": [{"for": ["H that leaves"], "about": "Plane-wave PAW DFT, with waves that fade out about a cutoff of 510 eV and end at 561, the one k-point (¼, ¼, ¼) and 0.01 eV of Gaussian smearing. A learned potential proposed each route, and r²SCAN and HSE06 each relaxed its ends and its elastic band, unless a member's note says otherwise. The other hybrids are single points on HSE06's path, and the other functionals on r²SCAN's. Each member has its own lowest route, so the partner atoms can differ, as well as what the series changes. A route has a start and an end. Each is this route's own local minimum, with the reactants or the products side by side, and their lowest form can lie well under it. Against 10 measured activation energies of H₂'s reaction with dangling bonds and of the H's loss, with zero-point terms, HSE06 was 0.35 eV off on average (16% of their size). That missed our marks, but beat predicting no change between like cases. The others' mean misses were: HISS 0.36 eV (17%), r²SCAN 0.39 eV (18%). At the Si and Ge of a channel, its barriers counted from H₂ in the gas were on average 0.33 eV too low (21%), and its energies to free an H atom 0.48 eV too high (18%). Some of the measured barriers count from H₂ dissolved in the oxide, which could move that first error by 0.1 eV (6%) either way. Those are all in Si, SiGe, SiC or SiO₂, and no other material's, passivant's or step's energy was checked."}, {"for": ["HF", "H₂O"], "about": "Plane-wave PAW DFT, with waves that fade out about a cutoff of 510 eV and end at 561, the one k-point (¼, ¼, ¼) and 0.01 eV of Gaussian smearing. A learned potential proposed each route, and r²SCAN and HSE06 each relaxed its ends and its elastic band, unless a member's note says otherwise. The other hybrids are single points on HSE06's path, and the other functionals on r²SCAN's. Each member has its own lowest route, so the partner atoms can differ, as well as what the series changes. A route has a start and an end. Each is this route's own local minimum, with the reactants or the products side by side, and their lowest form can lie well under it. A site alone was relaxed once from the clean stack's structure, with no search for lower forms. Against 10 measured activation energies of H₂'s reaction with dangling bonds and of the H's loss, with zero-point terms, HSE06 was 0.35 eV off on average (16% of their size). That missed our marks, but beat predicting no change between like cases. The others' mean misses were: HISS 0.36 eV (17%), r²SCAN 0.39 eV (18%). At the Si and Ge of a channel, its barriers counted from H₂ in the gas were on average 0.33 eV too low (21%), and its energies to free an H atom 0.48 eV too high (18%). Some of the measured barriers count from H₂ dissolved in the oxide, which could move that first error by 0.1 eV (6%) either way. Those are all in Si, SiGe, SiC or SiO₂, and no other material's, passivant's or step's energy was checked."}], "members": [{"member": "H that leaves", "note": "The step is Si–H–Si → Si–Si + H on a nearby anion, in a cell of charge +1.", "HSE06": 2.06, "HISS": 2.16, "r²SCAN": 1.97}, {"member": "HF", "note": "The step is Si–Si + HF → Si–F + H–Si. In HSE06 the program warned that an end may lie above its minimum, which would make the barrier from it too low. In HSE06 and r²SCAN an atom over 5 Å away moves by over 0.4 Å between the ends, so the energies may include a change in the stack itself. In HSE06 the path passes a well of at least 1.41 eV, so it is more than one step, and only one of its tops was climbed. In r²SCAN the path from the start has to climb at least 1.82 eV out of a well past the top, which is more than its barrier. So no rate is given that way. In r²SCAN the path passes a well of at least 1.82 eV, so it is more than one step, and only one of its tops was climbed.", "HSE06": 4.12, "HISS": 4.44, "r²SCAN": 4.1, "r²SCAN+rVV10": 4.08, "RPBE": 3.77}, {"member": "H₂O", "note": "The step is Si–Si + H₂O → Si–OH + H–Si. In HSE06 and r²SCAN an atom over 5 Å away moves by over 0.4 Å between the ends, so the energies may include a change in the stack itself.", "HSE06": 3.37, "HISS": 3.66, "r²SCAN": 3.45, "r²SCAN+rVV10": 3.4, "RPBE": 3.05}], "agreement": {"margin": 0.05, "all methods": {"on_each_member's_sign": {"agree": 3, "disagree": 0}, "on_each_pair's_order": {"agree": 3, "disagree": 0}}, "HISS against HSE06": {"on_each_member's_sign": {"agree": 3, "disagree": 0}, "on_each_pair's_order": {"agree": 3, "disagree": 0}, "mean_difference": 0.237, "mean_absolute_difference_as_percent_of_the_mean_size": 7.4, "mean_absolute_difference_in_changes_between_members_as_percent_of_their_mean_size": 10.7}, "r²SCAN against HSE06": {"on_each_member's_sign": {"agree": 3, "disagree": 0}, "on_each_pair's_order": {"agree": 3, "disagree": 0}, "mean_difference": -0.01, "mean_absolute_difference_as_percent_of_the_mean_size": 2.0, "mean_absolute_difference_in_changes_between_members_as_percent_of_their_mean_size": 8.3}, "r²SCAN+rVV10 against HSE06": {"on_each_member's_sign": {"agree": 2, "disagree": 0}, "on_each_pair's_order": {"agree": 1, "disagree": 0}, "mean_difference": -0.005, "mean_absolute_difference_as_percent_of_the_mean_size": 0.9, "mean_absolute_difference_in_changes_between_members_as_percent_of_their_mean_size": 9.3}, "RPBE against HSE06": {"on_each_member's_sign": {"agree": 2, "disagree": 0}, "on_each_pair's_order": {"agree": 1, "disagree": 0}, "mean_difference": -0.335, "mean_absolute_difference_as_percent_of_the_mean_size": 8.9, "mean_absolute_difference_in_changes_between_members_as_percent_of_their_mean_size": 4.0}}}, {"quantity": "the reaction energy, in eV", "methods_and_checks": [{"for": ["H that leaves"], "about": "Plane-wave PAW DFT, with waves that fade out about a cutoff of 510 eV and end at 561, the one k-point (¼, ¼, ¼) and 0.01 eV of Gaussian smearing. A learned potential proposed each route, and r²SCAN and HSE06 each relaxed its ends and its elastic band, unless a member's note says otherwise. The other hybrids are single points on HSE06's path, and the other functionals on r²SCAN's. Each member has its own lowest route, so the partner atoms can differ, as well as what the series changes. A route has a start and an end. Each is this route's own local minimum, with the reactants or the products side by side, and their lowest form can lie well under it. Against 10 measured activation energies of H₂'s reaction with dangling bonds and of the H's loss, with zero-point terms, HSE06 was 0.35 eV off on average (16% of their size). That missed our marks, but beat predicting no change between like cases. The others' mean misses were: HISS 0.36 eV (17%), r²SCAN 0.39 eV (18%). At the Si and Ge of a channel, its barriers counted from H₂ in the gas were on average 0.33 eV too low (21%), and its energies to free an H atom 0.48 eV too high (18%). Some of the measured barriers count from H₂ dissolved in the oxide, which could move that first error by 0.1 eV (6%) either way. Those are all in Si, SiGe, SiC or SiO₂, and no other material's, passivant's or step's energy was checked."}, {"for": ["HF", "H₂O"], "about": "Plane-wave PAW DFT, with waves that fade out about a cutoff of 510 eV and end at 561, the one k-point (¼, ¼, ¼) and 0.01 eV of Gaussian smearing. A learned potential proposed each route, and r²SCAN and HSE06 each relaxed its ends and its elastic band, unless a member's note says otherwise. The other hybrids are single points on HSE06's path, and the other functionals on r²SCAN's. Each member has its own lowest route, so the partner atoms can differ, as well as what the series changes. A route has a start and an end. Each is this route's own local minimum, with the reactants or the products side by side, and their lowest form can lie well under it. A site alone was relaxed once from the clean stack's structure, with no search for lower forms. Against 10 measured activation energies of H₂'s reaction with dangling bonds and of the H's loss, with zero-point terms, HSE06 was 0.35 eV off on average (16% of their size). That missed our marks, but beat predicting no change between like cases. The others' mean misses were: HISS 0.36 eV (17%), r²SCAN 0.39 eV (18%). At the Si and Ge of a channel, its barriers counted from H₂ in the gas were on average 0.33 eV too low (21%), and its energies to free an H atom 0.48 eV too high (18%). Some of the measured barriers count from H₂ dissolved in the oxide, which could move that first error by 0.1 eV (6%) either way. Those are all in Si, SiGe, SiC or SiO₂, and no other material's, passivant's or step's energy was checked."}], "members": [{"member": "H that leaves", "note": "The step is Si–H–Si → Si–Si + H on a nearby anion, in a cell of charge +1.", "HSE06": 0.47, "HISS": 0.62, "r²SCAN": 0.59}, {"member": "HF", "note": "The step is Si–Si + HF → Si–F + H–Si. In HSE06 the program warned that an end may lie above its minimum, which would make the barrier from it too low. In HSE06 and r²SCAN an atom over 5 Å away moves by over 0.4 Å between the ends, so the energies may include a change in the stack itself. In HSE06 the path passes a well of at least 1.41 eV, so it is more than one step, and only one of its tops was climbed. In r²SCAN the path from the start has to climb at least 1.82 eV out of a well past the top, which is more than its barrier. So no rate is given that way. In r²SCAN the path passes a well of at least 1.82 eV, so it is more than one step, and only one of its tops was climbed.", "HSE06": -2.56, "HISS": -2.79, "r²SCAN": -2.67, "r²SCAN+rVV10": -2.64, "RPBE": -2.2}, {"member": "H₂O", "note": "The step is Si–Si + H₂O → Si–OH + H–Si. In HSE06 and r²SCAN an atom over 5 Å away moves by over 0.4 Å between the ends, so the energies may include a change in the stack itself.", "HSE06": -2.3, "HISS": -2.49, "r²SCAN": -2.34, "r²SCAN+rVV10": -2.3, "RPBE": -2.07}], "agreement": {"margin": 0.05, "all methods": {"on_each_member's_sign": {"agree": 3, "disagree": 0}, "on_each_pair's_order": {"agree": 3, "disagree": 0}}, "HISS against HSE06": {"on_each_member's_sign": {"agree": 3, "disagree": 0}, "on_each_pair's_order": {"agree": 3, "disagree": 0}, "mean_difference": -0.09, "mean_absolute_difference_as_percent_of_the_mean_size": 10.7, "mean_absolute_difference_in_changes_between_members_as_percent_of_their_mean_size": 12.5}, "r²SCAN against HSE06": {"on_each_member's_sign": {"agree": 3, "disagree": 0}, "on_each_pair's_order": {"agree": 3, "disagree": 0}, "mean_difference": -0.01, "mean_absolute_difference_as_percent_of_the_mean_size": 5.1, "mean_absolute_difference_in_changes_between_members_as_percent_of_their_mean_size": 7.6}, "r²SCAN+rVV10 against HSE06": {"on_each_member's_sign": {"agree": 2, "disagree": 0}, "on_each_pair's_order": {"agree": 1, "disagree": 0}, "mean_difference": -0.04, "mean_absolute_difference_as_percent_of_the_mean_size": 1.6, "mean_absolute_difference_in_changes_between_members_as_percent_of_their_mean_size": 30.8}, "RPBE against HSE06": {"on_each_member's_sign": {"agree": 2, "disagree": 0}, "on_each_pair's_order": {"agree": 1, "disagree": 0}, "mean_difference": 0.295, "mean_absolute_difference_as_percent_of_the_mean_size": 12.1, "mean_absolute_difference_in_changes_between_members_as_percent_of_their_mean_size": 50.0}}}, {"quantity": "the top's height over the separated reactants, with the site neutral, any molecule in the gas and any carrier at the band edge of 4H-SiC, in eV", "methods_and_checks": ["Plane-wave PAW DFT, with waves that fade out about a cutoff of 510 eV and end at 561, the one k-point (¼, ¼, ¼) and 0.01 eV of Gaussian smearing. A learned potential proposed each route, and r²SCAN and HSE06 each relaxed its ends and its elastic band, unless a member's note says otherwise. The other hybrids are single points on HSE06's path, and the other functionals on r²SCAN's. Each member has its own lowest route, so the partner atoms can differ, as well as what the series changes. A route has a start and an end. Each is this route's own local minimum, with the reactants or the products side by side, and their lowest form can lie well under it. A site alone was relaxed once from the clean stack's structure, with no search for lower forms. Against 10 measured activation energies of H₂'s reaction with dangling bonds and of the H's loss, with zero-point terms, HSE06 was 0.35 eV off on average (16% of their size). That missed our marks, but beat predicting no change between like cases. The others' mean misses were: HISS 0.36 eV (17%), r²SCAN 0.39 eV (18%). At the Si and Ge of a channel, its barriers counted from H₂ in the gas were on average 0.33 eV too low (21%), and its energies to free an H atom 0.48 eV too high (18%). Some of the measured barriers count from H₂ dissolved in the oxide, which could move that first error by 0.1 eV (6%) either way. Those are all in Si, SiGe, SiC or SiO₂, and no other material's, passivant's or step's energy was checked."], "members": [{"member": "HF", "note": "The step is Si–Si + HF → Si–F + H–Si. In HSE06 the program warned that an end may lie above its minimum, which would make the barrier from it too low. In HSE06 and r²SCAN an atom over 5 Å away moves by over 0.4 Å between the ends, so the energies may include a change in the stack itself. In HSE06 the path passes a well of at least 1.41 eV, so it is more than one step, and only one of its tops was climbed. In r²SCAN the path from the start has to climb at least 1.82 eV out of a well past the top, which is more than its barrier. So no rate is given that way. In r²SCAN the path passes a well of at least 1.82 eV, so it is more than one step, and only one of its tops was climbed.", "HSE06": 1.38, "HISS": 1.42, "r²SCAN": 1.07, "r²SCAN+rVV10": 0.91, "RPBE": 1.74}, {"member": "H₂O", "note": "The step is Si–Si + H₂O → Si–OH + H–Si. In HSE06 and r²SCAN an atom over 5 Å away moves by over 0.4 Å between the ends, so the energies may include a change in the stack itself.", "HSE06": 1.03, "HISS": 1.05, "r²SCAN": 0.82, "r²SCAN+rVV10": 0.59, "RPBE": 1.38}], "agreement": {"margin": 0.05, "all methods": {"on_each_member's_sign": {"agree": 2, "disagree": 0}, "on_each_pair's_order": {"agree": 1, "disagree": 0}}, "HISS against HSE06": {"on_each_member's_sign": {"agree": 2, "disagree": 0}, "on_each_pair's_order": {"agree": 1, "disagree": 0}, "mean_difference": 0.03, "mean_absolute_difference_as_percent_of_the_mean_size": 2.5, "mean_absolute_difference_in_changes_between_members_as_percent_of_their_mean_size": 5.7}, "r²SCAN against HSE06": {"on_each_member's_sign": {"agree": 2, "disagree": 0}, "on_each_pair's_order": {"agree": 1, "disagree": 0}, "mean_difference": -0.26, "mean_absolute_difference_as_percent_of_the_mean_size": 21.6, "mean_absolute_difference_in_changes_between_members_as_percent_of_their_mean_size": 28.6}, "r²SCAN+rVV10 against HSE06": {"on_each_member's_sign": {"agree": 2, "disagree": 0}, "on_each_pair's_order": {"agree": 1, "disagree": 0}, "mean_difference": -0.455, "mean_absolute_difference_as_percent_of_the_mean_size": 37.8, "mean_absolute_difference_in_changes_between_members_as_percent_of_their_mean_size": 8.6}, "RPBE against HSE06": {"on_each_member's_sign": {"agree": 2, "disagree": 0}, "on_each_pair's_order": {"agree": 1, "disagree": 0}, "mean_difference": 0.355, "mean_absolute_difference_as_percent_of_the_mean_size": 29.5, "mean_absolute_difference_in_changes_between_members_as_percent_of_their_mean_size": 2.9}}}]}